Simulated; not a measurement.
{"formula": "Sr2AlMoO6", "space_group": "I4/mmm", "property": "refractive index and optical absorption", "method": {"name": "r²SCAN+U by independent particles, moved to HSE06's gap, without excitons, local fields, phonons or spin–orbit coupling", "program": "dft", "known_error": "We have no test on magnets, and in our tests on 54 other crystals with direct gaps over 1.2 eV, it missed the refractive index measured below the gap by 3% on average."}, "notes": ["Those differ slightly, which adds to the error of any difference between the runs, and can by itself fail a check.", "In a magnet one shift for all transitions is crude, and those within an ion's own shell, which colour many such crystals, are missing.", "The onsets share the error of HSE06's gap. In our one test on a magnet of a 4d or 5d metal HSE06's gap was about 2 eV wider than the measured one, and in 44 magnetic insulators of 3d metals it missed by 0.7 eV on average.", "The remaining notes are on the crystal's structure and ground state.", "The gap in r²SCAN+U may be too narrow, but a U on Mo or W can also open a gap in a crystal that is really a metal.", "r²SCAN+U can choose the wrong magnetic order, or give one to a crystal that really has none.", "A U can give moments to a compound with one d electron that really has none, as it does the metal SrVO₃, and VO₂, whose ions really pair."], "caution": "Some of these results are doubtful; see the notes after them.", "values": {"refractive_index_at_long_wavelengths": 2.18, "electronic_permittivity": 4.75, "refractive_index_at_589_nm": 2.28, "refractive_index_at_589_nm_by_polarisation": {"across c": 2.24, "along c": 2.36}, "birefringence_at_long_wavelengths": 0.122, "birefringence_at_589_nm": 0.133, "abbe_number": null, "onset_of_direct_absorption_at_1_per_μm_eV": 3.14, "onset_above_band_gap_eV": 1.83, "onset_of_direct_absorption_at_10_per_μm_eV": 3.2, "direct_absorption_at_589_nm_per_μm": 0.26, "efficiency_of_an_ideal_solar_cell_0.5_μm_thick_by_direct_absorption_percent": 4.4}, "structure": {"cell": {"a": 5.529, "c": 7.614}, "sites": [["Sr", "4d", 0, 0.5, 0.25], ["Al", "2a", 0, 0, 0], ["Mo", "2b", 0, 0, 0.5], ["O", "4e", 0, 0, 0.2507], ["O", "8h", 0.2439, 0.2439, 0]], "relaxed_in": "r²SCAN+U (U = 2.7 eV on Mo)", "starting_structure": "a calculated one from the Alexandria database"}, "ground_state": {"method": "r²SCAN+U", "program": "dft", "energy_above_hull_meV_per_atom": 0, "magnetic_order": "antiferromagnetic"}, "notes_on_the_results": {"notes": ["Every transition is moved up by 0.49 eV, which makes the least direct gap 1.31 eV, as in HSE06. That is also its band gap.", "The transition across r²SCAN+U's least direct gap is forbidden or nearly so: its Kane energy 2|p|²/m is under 0.01 eV. The first transition at that point whose mean Kane energy is 1 eV or more lies 2.45 eV higher.", "Direct absorption that is under 1 per μm, but can still matter in a thick piece, begins at the least direct gap of 1.31 eV.", "The polarisations' onsets lie close together: their spread, from where one reaches 1 per μm to where all do, is 0.08 eV.", "Up to 8 eV, the mean ε₂, smoothed by 0.1 eV, has peaks of 2.4 at 3.3 eV and 5.4 at 4.4 eV.", "Light of 589 nm lies above the direct gap, so the index there is the real part of a complex one, which we haven't tested and which can change fast with the wavelength. The mean index rises by 0.0943 from 656 to 486 nm, for an Abbe number of 13.6, which doesn't count, since the crystal absorbs at or near those wavelengths.", "Sunlight (AM1.5G) offers 35.6 mA/cm² above the band gap of 1.31 eV, of which a film 500 nm thick on a mirror, with no reflection at its front, absorbs 4.9. With only the radiative loss of a perfect absorber with that gap, a film's efficiency would be 4.4%.", "The order of its spins splits polarisations that the given structure makes alike, so the spread of the onsets is unsure, and the birefringence may owe something to that order.", "HSE06 can hold up moments and open a false gap in a compound of a 4d or 5d metal that is really a metal, as many ruthenates and molybdates are.", "The remaining notes are on the crystal's structure and ground state.", "The crystal's relaxation began in space group C2/m with 10 atoms in the primitive cell, and ended within 0.03 Å of the higher symmetry of space group I4/mmm.", "Against the structure on which the magnetic orders were first compared, the lowest one's relaxation shifts atoms by up to 0.06 Å."]}, "run_times": {"this_property": ["HSE06 single point with band energies (20 atoms, 32 k-points, bands at 3 k-points, spin-polarised): 35 s on 16 vCPUs (AMD EPYC).", "PBEsol+U single point, 2 runs (20 atoms, 12 k-points, spin-polarised): 9 to 10 s each on 4 vCPUs (AMD EPYC).", "PBEsol+U search for the lowest filling of the orbitals (20 atoms, 12 k-points, spin-polarised, light settings): 35 s on 4 vCPUs (AMD EPYC).", "HSE06 single point with band energies (20 atoms, 32 k-points, bands at 3 k-points, spin-polarised): 3.5 min on 16 vCPUs (AMD EPYC).", "r²SCAN+U single point with independent-particle optics (20 atoms, 192 k-points, 157 bands, k·p interpolation between the k-points, spin-polarised): 1.9 min on 16 vCPUs (AMD EPYC).", "r²SCAN+U single point with independent-particle optics (20 atoms, 192 k-points, 1 k-point for the optics, 56 empty bands, spin-polarised): 46 s on 16 vCPUs (AMD EPYC).", "Together these used 1.9 vCPU-hours."]}}